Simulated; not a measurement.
{"step": "Al(CH3CH(CH2)CH3)2Br* → Al(CH3CH(CH2)CH3)2* + Br*", "abbreviations": {"CH3CH(CH2)CH3": "isobutyl, C4H9"}, "face": "γ-TiAl(110)", "about": "Part of a network of reactions for the thermal atomic layer deposition of TiAl on itself. The slab was cut from the crystal at rev-vdW-DF2's lattice (a = 2.808, c = 4.064 Å), and is 8.4 Å thick, with its lowest 57% of atoms held and Al outermost. Its indices are those of the usual four-atom cell, whose a is √2 times that one. In rev-vdW-DF2 it had the lowest surface energy, by only 1 to 3%, of 8 endings of 5 low-index faces that aren't polar, each in its smallest cell, at chemical potentials midway between those of the film's equilibria with its two neighbouring solids. In rev-vdW-DF2's tests of this slab with Cl, CO and an adatom, a finer k-mesh than the energies' moved an energy of adsorption by up to 0.02 eV (1.3%), a wider cell (where the site was the same) by 0.02 eV (1.4%), and more held layers by 0.09 eV (6.0%), where the percentages are of those energies' mean size. The film is taken to be this form of the crystal, though it may grow in another, or be amorphous. The clean slab has no moment in rev-vdW-DF2, but r²SCAN+rVV10 has a magnetic state that is 5 meV an atom lower, which isn't used.", "method": "Plane-wave PAW DFT in our DFT code. rev-vdW-DF2 made the structures and vibrations, from starts that learned potentials proposed, and r²SCAN+rVV10, optB88-vdW and RPBE are single points on those structures. optB88-vdW is close kin to rev-vdW-DF2, so their agreement shows little, and RPBE has no dispersion, so it binds large fragments too weakly. A star marks what is adsorbed. Each fragment is alone in its cell on a clean face, where a film that grows is crowded and rough. Energies are electronic, with no zero-point energy unless they say so. The slab is Al64Ti48, with its lowest 64 atoms held, in a cell of 1.83 nm² by 27.5 Å, with a dipole correction. Its k-mesh is 2×2 shifted for structures and 2×2 shifted for energies, which are extrapolated from a Gaussian smearing of 0.2 eV. Each energy had a search for lower electronic states. rev-vdW-DF2's also tested for a magnet, and the other methods have spin only where it found one. Wavenumbers are with the slab held still, so by the reduced mass the stretch of a bond to one of its atoms is too low, by up to about half where that atom is much the lighter. Reactants and products are each at their lowest found, and apart, from runs that aren't among those timed here. Free molecules and solids were relaxed in rev-vdW-DF2 too, in cells and meshes of their own, and each method has one cutoff for them and the slab. Atoms count as bonded within 1.22 times the sum of their covalent radii plus 0.1 Å, and hollows of different stacking aren't told apart.", "search": "The learned potential PET-MAD began 18 scans and 40 guesses with the bonds half made, and refined the lowest, which it also tried at 24 other places. Another learned potential climbed from 32 copies of the lowest tops. DFT tried 4 of the lowest paths, and a lower one may exist. Moves between sites and conformers are taken to be faster than the step. One calculator jumped between all these structures, which is the likely cause of any warning on its trajectory's energy.", "known_errors": ["Against 15 barriers of small molecules on Ru, Rh, Ir and NiAl, derived from measurements (three are those of functionals that match molecular beams, one of them RPBE), the mean absolute error was 0.41 eV (46% of the mean size) in rev-vdW-DF2, 0.50 (55%) in r²SCAN+rVV10, 0.35 (39%) in optB88-vdW and 0.16 (18%) in RPBE. On average rev-vdW-DF2 put the 7 from the gas 0.56 eV (77%) too low, the 5 splittings on the surface 0.29 eV (31%) too low and the 3 recombinations 0.28 eV (22%) too high. In rev-vdW-DF2, 29 differences between them of over 0.2 eV (0.87 on average) were 58% off, and 86% had the right sign. So rev-vdW-DF2 missed our pass mark (0.2 eV and 25%, with differences under 50% off and 85% right in sign). RPBE met it. Trends between faces are barely tested. No measured case had a halogen, a precursor or a large ligand, or was on Mo or a silicide.", "In all 26 whole reactions that were checked against tabulated enthalpies (of metal halides, carbonyls and RuO₄), all four methods put the way from the gaseous precursor to the film too far uphill, by a mean 1.6 to 1.9 eV a molecule (47% to 57% of the mean size). Their spread doesn't show this error, and how it's shared among the steps is unknown.", "A random 162 steps were searched again on PET-MAD alone, about three times as hard and from another seed. In rev-vdW-DF2 its top was over 0.1 eV lower (about 14% of a typical barrier) in 24, and that much higher in 11. Only 10 of the lower ones were converged saddles that lead to the products, and those were at most 0.5 eV lower.", "As a test of the program alone, VASP made r²SCAN+rVV10 single points on the same structures for 1099 steps of smaller fragments without spin. Its barriers differed from our DFT code's by a mean 0.004 eV (0.6% of their mean size), and by at most 0.03."], "outcome": "The top is a saddle that was converged on DFT's forces, with a negative curvature along its mode. DFT relaxations from its two sides gave the structures before and after it. Those could stop at 0.05 eV/Å, so either may be a shelf and no true minimum.", "top_above_the_reactants_eV": {"rev-vdW-DF2": 0.13, "r²SCAN+rVV10": 0.16, "optB88-vdW": 0.14, "RPBE": 0.1, "range": "0.06 eV, 45% of their mean size (0.03 eV without RPBE)"}, "top_above_the_free_molecule_eV": {"rev-vdW-DF2": -1.41, "r²SCAN+rVV10": -1.52, "optB88-vdW": -1.45, "RPBE": -0.01, "range": "1.51 eV, 138% of their mean size (0.11 eV without RPBE)", "signs": "too near zero to tell"}, "reaction_energy_eV": {"rev-vdW-DF2": 0.06, "r²SCAN+rVV10": 0.1, "optB88-vdW": 0.08, "RPBE": -0.01, "range": "0.11 eV, of values near zero (0.04 eV without RPBE)", "signs": "too near zero to tell"}, "rates": {"about": "By transition-state theory, at kT/h over the highest in free energy of the top and the two sides, with no tunnelling, diffusion or count of equivalent paths. Where two fragments meet, a constant is per site, and is to be multiplied by both coverages. The adsorbate's atoms vibrate harmonically on a rigid slab, with imaginary modes and those under 50 cm⁻¹ raised to that, which understates the entropy of what is loosely bound.", "°C": [200, 300, 400], "forward": {"rev-vdW-DF2_zero_point_change_to_the_top_eV": -0.01, "rev-vdW-DF2_prefactor_over_the_top_at_300_°C_per_s": "2.7e+12", "log10_rate_constant_per_s": {"rev-vdW-DF2": [11.1, 11.4, 11.5], "r²SCAN+rVV10": [10.8, 11.1, 11.3], "optB88-vdW": [11.1, 11.3, 11.5], "RPBE": [11.5, 11.7, 11.8], "range": [0.7, 0.6, 0.5], "range_without_RPBE": [0.3, 0.3, 0.2]}}, "backward": {"rev-vdW-DF2_zero_point_change_to_the_top_eV": 0.01, "rev-vdW-DF2_prefactor_over_the_top_at_300_°C_per_s": "6.8e+11", "log10_rate_constant_per_s": {"rev-vdW-DF2": [11.0, 11.2, 11.3], "r²SCAN+rVV10": [11.2, 11.3, 11.4], "optB88-vdW": [11.2, 11.3, 11.4], "RPBE": [10.5, 10.8, 10.9], "range": [0.7, 0.5, 0.5], "range_without_RPBE": [0.2, 0.1, 0.1]}}, "from_the_gas": {"about": "Of an ideal gas that is trapped at every collision, and then either leaves or takes this step, on 15 sites a nm².", "collisions_per_site_and_s_at_10_Pa": [5400.0, 4900.0, 4600.0], "log10_chance_per_collision": {"rev-vdW-DF2": [0.0, 0.0, 0.0], "r²SCAN+rVV10": [0.0, 0.0, 0.0], "optB88-vdW": [0.0, 0.0, 0.0], "RPBE": [-7.0, -6.9, -6.8], "range": [7.0, 6.9, 6.8], "range_without_RPBE": [0.0, 0.0, 0.0]}}}, "in_rev-vdW-DF2": {"apart": {"Al(CH3CH(CH2)CH3)2Br*": "Al to 3 Al and 1 Ti; Br to 1 Al; C to 1 Al", "Al(CH3CH(CH2)CH3)2*": "Al to 3 Al and 1 Ti; C to 1 Al", "Br*": "Br to 2 Al"}, "along_the_path": {"before": {"eV_against_the_top_on_the_structures_mesh": -0.04, "parting_Al1–Br2_Å": 2.64, "bonded": "Al to 3 Al and 1 Ti; Br to 1 Al; C to 1 Al"}, "top": {"eV_against_the_top_on_the_structures_mesh": 0.0, "parting_Al1–Br2_Å": 3.15, "bonded": "Al to 3 Al and 1 Ti; Br to 1 Al; C to 1 Al"}, "after": {"eV_against_the_top_on_the_structures_mesh": -0.12, "parting_Al1–Br2_Å": 3.92, "bonded": "Al to 3 Al and 1 Ti; Br to 2 Al; C to 1 Al"}}, "at_the_top": {"bonds_to_the_slab_Å": {"Al1–Al(s)": [2.58, 2.91, 2.96], "Al1–Ti(s)": [2.75], "Br2–Al(s)": [2.48], "C16–Al(s)": [2.27]}, "own_bonds_Å": {"Al1–C3": 2.0, "C3–C6": 1.54, "C6–C8": 1.53, "C6–C12": 1.53, "Al1–C16": 2.21, "C16–C19": 1.54, "C19–C21": 1.53, "C19–C25": 1.53}, "bader_charge_e": -1.22, "bader_charges_e": {"Al1": 1.13, "Br2": -0.77, "C3": -0.66, "C6": 0.07, "C8": 0.03, "C12": 0.02, "C16": -0.84, "C19": 0.08, "C21": 0.01, "C25": 0.02}, "work_function_eV": {"clean": 4.27, "with_it": 4.26}, "d_band_centre_of_the_bonded_atoms_when_clean_eV": 1.13, "largest_move_of_a_slab_atom_Å": 0.26, "wavenumbers_cm-1": "33i 35 49 52 64 72 79 93 99 114 126 137 149 172 209 230 239 242 245 271 292 356 360 384 389 423 502 537 614 647 802 805 890 903 928 930 940 941 986 992 1044 1048 1136 1148 1158 1161 1172 1190 1282 1292 1298 1306 1343 1346 1349 1362 1369 1381 1426 1428 1435 1436 1445 1448 1450 1452 2699 2815 2885 2887 2914 2916 2924 2926 2935 2941 2976 2980 2988 2990 2994 2997 2998 3002", "structure_Å": "Al1 0.00 0.00 1.49; Br2 1.12 -2.77 2.47; C3 0.99 0.79 3.04; H4 0.61 0.34 3.98; H5 2.02 0.40 2.93; C6 1.02 2.32 3.19; H7 1.25 2.77 2.19; C8 2.16 2.77 4.11; H9 3.13 2.43 3.73; H10 2.02 2.36 5.12; H11 2.19 3.87 4.19; C12 -0.32 2.90 3.64; H13 -0.27 3.99 3.73; H14 -1.13 2.66 2.94; H15 -0.60 2.49 4.63; C16 -1.97 -0.43 2.39; H17 -3.03 -0.50 2.06; H18 -1.92 0.65 2.67; C19 -1.89 -1.32 3.65; H20 -0.83 -1.44 3.95; C21 -2.45 -2.71 3.38; H22 -1.93 -3.20 2.54; H23 -2.36 -3.36 4.26; H24 -3.52 -2.65 3.11; C25 -2.63 -0.65 4.82; H26 -2.21 0.33 5.05; H27 -3.69 -0.52 4.57; H28 -2.57 -1.27 5.73; Ti(s) 0.39 -0.06 -1.23; Al(s) 0.36 -2.54 0.13; Al(s) -2.01 -0.96 0.19; Al(s) 0.53 2.49 -0.03"}}, "notes": ["Whatever has over nine atoms other than H is in a wider cell than the rest. Each energy is taken against its own cell's clean slab.", "No barrier was sought between the gas and its adsorbed state."], "run_times": ["a search for a fragment's poses with the learned potential PET-MAD (140 atoms): 2,194 s on 16 vCPUs (Intel Xeon).", "a search for a step's saddles with the learned potential PET-MAD (140 atoms): 1,631 s on 16 vCPUs (AMD EPYC).", "rev-vdW-DF2 search for a saddle and its ends in our DFT code, with the learned potential PET-MAD choosing the steps (140 atoms): 2,703 s on 16 vCPUs (AMD EPYC).", "rev-vdW-DF2 relaxation of a slab in our DFT code (112 atoms): 58 s on 16 vCPUs (AMD EPYC).", "rev-vdW-DF2 single point on a slab in our DFT code, with a search for lower electronic states, 3 runs (112 to 140 atoms): 32 to 915 s each on 16 vCPUs (AMD EPYC, Intel Xeon).", "r²SCAN+rVV10 single point on a slab in our DFT code, with a search for lower electronic states, 2 runs (112 to 140 atoms): 96 to 135 s each on 16 vCPUs (AMD EPYC).", "optB88-vdW single point on a slab in our DFT code, with a search for lower electronic states, 2 runs (112 to 140 atoms): 51 to 53 s each on 16 vCPUs (AMD EPYC).", "RPBE single point on a slab in our DFT code, with a search for lower electronic states, 2 runs (112 to 140 atoms): 35 to 67 s each on 16 vCPUs (AMD EPYC).", "searches for saddles and their ends with a learned potential, and not DFT (140 atoms): 21 s on one shared H100.", "rev-vdW-DF2 force constants of an adsorbate by finite differences in our DFT code, 5 runs (140 atoms): 900 to 4,002 s each on 16 vCPUs (AMD EPYC, Intel Xeon)."]}